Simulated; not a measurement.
{"formula": "Mg5Au3", "space_group": "P6_3/mcm", "property": "plasma frequency and Fermi velocity", "method": {"name": "r²SCAN", "program": "The DFT code and BoltzTraP2 26.3.1", "known_error": "In our tests on 28 metals, its plasma frequencies missed the measured ones by 13% in the median and were mostly too high, most of all in the magnets Fe and FeSn, at 1.7 and 2.6 times the measured."}, "notes": ["BoltzTraP2 interpolated the bands from 952 irreducible k-points. The sums over the Fermi surface are at 300 K, without spin–orbit coupling. The plasma frequency is Drude's, unscreened. All electrons are taken to have one mean free path λ, which isn't calculated. Correlations that make electrons heavier are left out."], "values": {"plasma_frequency_eV": 5.26, "rms_fermi_velocity_1e5_m_per_s": 7.79, "resistivity_times_mean_free_path_1e-16_ohm_m2": 15.3, "lowest_plasma_frequency_eV": 4.88, "highest_plasma_frequency_eV": 5.94, "resistivity_times_mean_free_path_along_best_axis_1e-16_ohm_m2": 12.4, "resistivity_times_mean_free_path_along_worst_axis_1e-16_ohm_m2": 17.3}, "structure": {"cell": {"a": 7.958, "c": 5.599}, "sites": [["Mg", "4d", "1/3", "2/3", 0], ["Mg", "6g", 0.2581, 0, 0.25], ["Au", "6g", 0.6137, 0, 0.25]], "relaxed_in": "r²SCAN", "starting_structure": "a calculated one from the Alexandria database"}, "ground_state": {"method": "r²SCAN", "program": "dft", "energy_above_hull_meV_per_atom": 0, "magnetic_order": "none"}, "notes_on_the_results": {"notes": ["The plasma frequency is 4.88 eV in the ab plane and 5.94 along c, with a root mean square of 5.26. On their own k-mesh, these sums have 0.33 states per eV and atom at the Fermi level.", "The resistivity times λ is 17.3 × 10⁻¹⁶ Ω m² in the ab plane and 12.4 along c, with a harmonic mean of 15.3."]}, "run_times": {"this_property": ["r²SCAN single point with band energies, 10 runs (16 atoms, 175 k-points): from 7 s (bands at 35 k-points) to 43 s (bands at 320 k-points) on 16 vCPUs, summing to 4.7 min.", "BoltzTraP2, band interpolation and Boltzmann transport, 5 runs (16 atoms, 8 bands): from 7 s (35 irreducible k-points) to 16 s (952 irreducible k-points) on 4 vCPUs (AMD EPYC), summing to 52 s.", "Together these used 78 vCPU-minutes."]}}